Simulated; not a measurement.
{"formula": "NiF3", "space_group": "R-3", "property": "effective masses", "method": {"name": "r²SCAN+U without spin–orbit coupling or phonons, as the bare bands' conductivity masses, averaged over each edge's carriers at 300 K", "program": "The DFT code and BoltzTraP2 26.3.1"}, "notes": ["A carrier's mass is the harmonic mean over directions.", "The distance to the next band is the least at one k-point, among the states within 0.1 eV of the edge.", "A density-of-states mass is that of one band with both spins which would hold as many carriers.", "The moments are held in their order, which a real crystal may have lost at 300 K. Another order, even of nearly the same energy, can halve or double a heavy mass.", "These masses can depend strongly on the U, and with the same U two codes differed by a quarter in one of our tests. Real carriers in such a crystal may hop as small polarons, which are left out.", "Coordinates of k are in the reciprocal axes of the conventional cell.", "The remaining notes are on the crystal's structure and ground state.", "In our tests on five chlorides and bromides, the gap in r²SCAN with a U was up to 1.5 eV too narrow. We have tested no fluoride, whose gap may be several eV too narrow.", "r²SCAN+U can choose the wrong magnetic order, or give one to a crystal that really has none."], "caution": "Some of these results are doubtful; see the notes after them.", "structure": {"cell": {"a": 4.778, "c": 13.001}, "sites": [["Ni", "3a", 0, 0, 0], ["Ni", "3b", 0, 0, 0.5], ["F", "18f", 0.0212, 0.3687, 0.2462]], "relaxed_in": "r²SCAN+U (U = 2.4 eV on Ni)", "starting_structure": "a calculated one from the Materials Project"}, "values": {"electron_mass_mₑ": 3.0, "electron_masses_by_direction_mₑ": {"in the ab plane": 4.1, "along c": 2.0}, "electron_density_of_states_mass_mₑ": 7.1, "effective_density_of_conduction_states_at_300_K_per_cm3": 4.7e+20, "conduction_bottom_at": "near k = (0.38, −0.29, 0.85)", "distance_to_the_next_conduction_band_of_its_spin_eV": 0.15, "distance_to_the_conduction_bottom_of_the_other_spin_eV": 0.57, "hole_mass_mₑ": 7.4, "hole_masses_by_direction_mₑ": {"in the ab plane": 8.3, "along c": 6.0}, "hole_density_of_states_mass_mₑ": 9.7, "effective_density_of_valence_states_at_300_K_per_cm3": 7.5e+20, "valence_top_at": "zone-boundary point k = (0, 0.5, 1)", "distance_to_the_next_valence_band_of_its_spin_eV": 0.08, "distance_to_the_valence_top_of_the_other_spin_eV": 0.1}, "ground_state": {"method": "r²SCAN+U", "program": "dft", "energy_above_hull_meV_per_atom": 0, "magnetic_order": "ferromagnetic"}, "notes_on_the_results": {"notes": ["HSE06 puts the valence top at zone-boundary point k = (0.5, 0, 0.5), so the holes' masses may differ from these.", "The gap of these bands, 1.41 eV, is well under HSE06's, 2.45, but HSE06 can overstate the gaps of such compounds, so either may be the nearer."], "on_the_method": {"known_error": "We have no test on magnets or on bands as narrow as its electrons' and holes', whose masses depend strongly on the functional and the U, and whose real carriers often hop as small polarons."}}, "run_times": {"this_property": ["r²SCAN+U single point with band energies, 5 runs (8 atoms, 8×8×8 k-mesh, spin-polarised): from 10 s (bands at 320 k-points) to 36 s (bands at 275 k-points) on 16 vCPUs, summing to 1.9 min.", "r²SCAN+U single point with band energies (8 atoms, 8×8×8 k-mesh, bands at 1 k-point, spin-polarised): 58 s on 4 vCPUs (Intel Xeon).", "BoltzTraP2, band interpolation and Boltzmann transport (8 atoms, 7 bands, 654 irreducible k-points): 16 s on 4 vCPUs (AMD EPYC).", "Together these used 35 vCPU-minutes."]}}